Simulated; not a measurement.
{"formula": "PbC4O4", "space_group": "I4_1/amd", "property": "band gap under pressure", "method": {"name": "r²SCAN, from cells of slightly less and more volume with the shape and atoms relaxed, at 0 K", "program": "dft", "known_error": "In our tests of r²SCAN on nine mostly stiff crystals without moments, the gap's dE/d ln V was on average 1.0 eV from the measured one and its dE/dP 7 meV per GPa, though a soft crystal's error per GPa can be many times that."}, "notes": ["The slopes leave out spin–orbit coupling, which can change them.", "The remaining notes are on the crystal's structure and ground state.", "The gap in r²SCAN is typically 20 to 30% too narrow, by our tests."], "values": {"gap_slope_with_pressure_meV_per_GPa": -95.8, "gap_slope_with_log_volume_eV": 4.95, "least_direct_gap_slope_with_log_volume_eV": 3.33, "hydrostatic_bulk_modulus_GPa": 51.7}, "structure": {"origin_choice": 2, "cell": {"a": 7.362, "c": 10.344}, "sites": [["Pb", "4a", 0, 0.75, 0.125], ["C", "8e", 0, 0.25, 0.1769], ["C", "8e", 0, 0.25, 0.3166], ["O", "16h", 0, 0.0998, 0.1189]], "relaxed_in": "r²SCAN", "starting_structure": "a calculated one from the Materials Project"}, "ground_state": {"method": "r²SCAN", "program": "dft", "energy_above_hull_meV_per_atom": 366, "band_gap_eV": 3.38, "band_gap_with_spin_orbit_eV": 3.32, "magnetic_order": "none"}, "notes_on_the_results": {"notes": ["With 2% less and more volume (steps of 0.02 in ln V), and the shape and atoms relaxed, the pressure changes by +1.11 and −0.96 GPa, which is a bulk modulus of 51.7 GPa. Each 1% of volume changes a by 0.45% and c by 0.09%.", "The r²SCAN gap changes by −105 meV when squeezed and by +93 meV when stretched, so dE/d ln V is 4.95 eV and dE/dP is −95.8 meV per GPa.", "The least direct gap changes by −72 meV when squeezed and by +61 meV when stretched, so its dE/d ln V is 3.33 eV and its dE/dP is −64.5 meV per GPa."]}, "run_times": {"this_property": ["r²SCAN relaxation in a fixed cell, 5 runs (18 atoms, 5×5×5 k-mesh): from 7 s (1 step) to 18 s (5 steps) on 16 vCPUs (Intel Xeon), summing to 61 s.", "r²SCAN single point with band energies, 3 runs (18 atoms, bands at 34 k-points): from 16 s (3×3×3 k-mesh) to 19 s (75 k-points) on 4 vCPUs (Intel Xeon), summing to 51 s.", "Together these used 20 vCPU-minutes."]}}